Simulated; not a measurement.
{"formula": "GaAl3N4", "space_group": "Pmn2_1", "property": "large polarons", "method": {"name": "r²SCAN, by Fröhlich's model and Feynman's solution of it, from the band masses, the Born charges and the vibrations at Γ", "program": "dft", "known_error": "In our tests on six simple semiconductors and halides, the electrons' coupling lay within 20% of the value that follows from measurements in five (listed by Devreese, arXiv:cond-mat/0004497) and was half of it in CuCl (whose measured phonon we took from memory), and holes, edges of d or f bands and compounds of Pb, Bi or Po weren't tested."}, "notes": ["Masses are in electron masses, at the polar phonons' energy from each band edge, and α is the Fröhlich coupling. The model leaves out short-range forces, which can trap a carrier whatever its α.", "The remaining notes are on the crystal's structure and ground state.", "The gap in r²SCAN is typically 20 to 30% too narrow, by our tests."], "structure": {"cell": {"a": 6.248, "b": 5.41, "c": 5.039}, "sites": [["Ga", "2a", 0, 0.1661, 0], ["Al", "2a", 0, 0.8314, 0.4996], ["Al", "4b", 0.2499, 0.3339, 0.4995], ["N", "2a", 0, 0.1651, 0.3899], ["N", "2a", 0, 0.8248, 0.876], ["N", "4b", 0.2444, 0.6631, 0.3758]], "relaxed_in": "r²SCAN", "starting_structure": "a calculated one from the Alexandria database"}, "values": {"electron_frohlich_coupling": 0.665, "electron_polaron_binding_meV": 71, "electron_polaron_mass_m_e": 0.35, "hole_frohlich_coupling": 1.47, "hole_polaron_binding_meV": 159, "hole_polaron_mass_m_e": 2.2, "mean_longitudinal_polar_phonon_meV": 106}, "ground_state": {"method": "r²SCAN", "program": "dft", "energy_above_hull_meV_per_atom": 2, "magnetic_order": "none"}, "notes_on_the_results": {"notes": ["ε∞ is 4.47 and ε₀ is 8.57, and 1/ε∞ − 1/ε₀, as a mean over directions, is 0.107. The longitudinal polar modes that screen most lie at about 109 meV.", "Electrons, at Γ: the conductivity mass is 0.31, and α uses ⟨√m⟩² = 0.30. Summed over the polar modes, α is 0.67, and with a mean phonon of 106 meV the length √(ħ/2mω) is 11.0 Å. The polaron is bound by 70.9 meV, and its mass is 0.35.", "Holes, at Γ: the conductivity mass is 1.5, and α uses ⟨√m⟩² = 1.5. Summed over the polar modes, α is 1.47, and with a mean phonon of 106 meV the length √(ħ/2mω) is 4.9 Å. That is only a few atomic spacings, so the model's values are rough. The polaron is bound by 159 meV, and its mass is 2.2. With the band's anisotropy, the coupling adds to the polaron's mass, to first order, as α = 2.00 would in a round band. By direction and band, the masses run from about 0.30 to 3.2 or more, so one mass stands for them only roughly. The band is no ellipsoid, and by a rough estimate its warping could change the polaron's mass by a tenth to a fifth.", "Each band within 0.12 eV of an edge is calculated out to 0.4 Å⁻¹ from it, and interpolated smoothly between the calculated directions. The conductivity mass is from the carriers' mean squared speed in those bands, by Boltzmann's weights. Their kT is set to two fifths of the phonons' energy, so that a parabolic band's current would be carried at that energy.", "For the coupling and the range of masses, a band is taken as a parabola in each direction, which understates α and the polaron's mass where it flattens further out. Where it doesn't reach the phonons' energy, the parabola is fitted where it comes nearest to that, and is rough. In the coupling, a split-off band counts by its Boltzmann factor at 300 K, or is left out if it's over 0.04 eV away and flat in some direction. A polaron's mass is the conductivity mass times the factor that Feynman's whole solution gives for the ellipsoid that best fits its band."]}, "run_times": {"this_property": ["r²SCAN DFPT Γ-point phonons, permittivity and Born charges with their ground state (16 atoms, 54 k-points, 54-point k-mesh for the density and further k-points of its own for the field's response): 25 s on 16 vCPUs (AMD EPYC).", "r²SCAN single point with band energies (16 atoms, 54 k-points, bands at 56 k-points): 13 s on 4 vCPUs (AMD EPYC).", "Together these used 7.5 vCPU-minutes."]}}